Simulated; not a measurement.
{"formula": "Ag2SnGeSe4", "space_group": "Pmn2_1", "property": "band gap under pressure", "method": {"name": "r²SCAN+rVV10, from cells of slightly less and more volume with the shape and atoms relaxed, at 0 K", "program": "dft", "known_error": "In our tests of r²SCAN on nine mostly stiff crystals without moments, the gap's dE/d ln V was on average 1.0 eV from the measured one and its dE/dP 7 meV per GPa, though a soft crystal's error per GPa can be many times that."}, "notes": ["The slopes leave out spin–orbit coupling, which can change them.", "The remaining notes are on the crystal's structure and ground state.", "r²SCAN+rVV10 puts Cu's and Ag's filled d levels too high, so such a compound's gap is typically 0.6 to 1.1 eV too narrow, and can close."], "caution": "Some of these results are doubtful; see the notes after them.", "structure": {"cell": {"a": 9.59, "b": 6.735, "c": 6.461}, "sites": [["Ag", "4b", 0.2456, 0.2037, 0], ["Sn", "2a", 0, 0.7373, 0.0349], ["Ge", "2a", 0, 0.3411, 0.4972], ["Se", "2a", 0, 0.3424, 0.1245], ["Se", "2a", 0, 0.6772, 0.6116], ["Se", "4b", 0.2096, 0.186, 0.5951]], "relaxed_in": "r²SCAN+rVV10", "starting_structure": "a calculated one from the Alexandria database"}, "values": {"gap_slope_with_pressure_meV_per_GPa": -0.2, "gap_slope_with_log_volume_eV": 0.01, "least_direct_gap_slope_with_log_volume_eV": -0.09, "hydrostatic_bulk_modulus_GPa": 38.5}, "ground_state": {"method": "r²SCAN+rVV10", "program": "dft", "energy_above_hull_meV_per_atom": 37, "band_gap_eV": 1.14, "band_gap_with_spin_orbit_eV": 1.1, "magnetic_order": "none"}, "notes_on_the_results": {"notes": ["With 2% less and more volume (steps of 0.02 in ln V), and the shape and atoms relaxed, the pressure changes by +0.80 and −0.74 GPa, which is a bulk modulus of 38.5 GPa. Each 1% of volume changes a by 0.10%, b by 0.52% and c by 0.38%.", "The r²SCAN+rVV10 gap changes by +2 meV when squeezed and by +2 meV when stretched, so dE/d ln V is 0.01 eV and dE/dP is −0.2 meV per GPa. The two sides differ, so that slope is rough.", "The least direct gap changes by +2 meV when squeezed and by −1 meV when stretched, so its dE/d ln V is −0.09 eV and its dE/dP is 2.4 meV per GPa.", "A slope of under 1 eV in the volume is within the method's error, so even its sign is unsure."]}, "run_times": {"this_property": ["r²SCAN+rVV10 relaxation in a fixed cell, 6 runs (16 atoms, 96 k-points): from 26 s (2 steps) to 60 s (5 steps) on 16 vCPUs, summing to 4.0 min.", "r²SCAN+rVV10 single point with band energies, 3 runs (16 atoms, 24 k-points): from 22 s (bands at 78 k-points) to 44 s (bands at 56 k-points) on 16 vCPUs, summing to 89 s.", "Together these used 88 vCPU-minutes."]}}